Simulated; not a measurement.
{"stack_from_the_bottom_up": "Ir(111) | about 3 O atoms per nm² | Ir(111)", "subject": "The electrical resistance and the adhesion of a join that holds foreign atoms, such as an etch, a precursor or the air leaves, as at the floor of a via in a chip's wiring.", "series": ["Conductors on both sides of about 3 O atoms per nm² (what changes is the conductor)", "O between two crystals of Ir(111) (what changes is its amount)", "About 3 foreign atoms per nm² between two crystals of Ir(111) (what changes is their element)"], "method": {"structure": "Plane-wave PAW r²SCAN in our DFT code, at 0 K, with a smooth cutoff centred on 570 eV and no spin–orbit coupling. The slab has 91 atoms and 58 Å², with vacuum beyond it and a dipole correction. Its crystals share one plane lattice, at which each bulk was relaxed along the normal. Each lead's outer planes keep that bulk's spacing, and the upper ones move as one block. The rest was relaxed with 12 k-points in the plane and 0.2 eV of Gaussian smearing, without spin.", "search": "The learned potentials PET-MAD-XS and PET-MAD proposed forms, in 1,215 relaxations and short anneals. Those varied each crystal's translation and twin, the foreign atoms' places, and the number of each lead's atoms at its face (by whole formula units), which come from or go to its bulk. 4 of 4 independent searches ended within 0.01 J/m² of PET-MAD's lowest. r²SCAN relaxed 15 forms, and the lowest that kept both leads' crystals whole is given. The faces, their orientation and the repeat were chosen, and the foreign atoms were kept at the join and from forming a gas's molecules, so their loss wasn't tried.", "resistance": "Landauer transmission at zero bias between two semi-infinite perfect crystals, from plane-wave PAW DFT in our DFT code, in r²SCAN, PBEsol, LAK (the meta-GGA of Lebeda, Aschebrock and Kümmel) and PBEsol+SOC (with spin–orbit coupling), all on one structure. The junction's potential comes from a slab of 181 atoms, with about 15 Å or more of each crystal, k-points that span 38 Å or more, a Gaussian smearing of 0.1 eV and no search for lower electronic states. Each crystal's potential comes from a bulk run of its own. The plane waves fade out smoothly around 570 eV in r²SCAN, 510 eV in PBEsol, 570 eV in LAK and 510 eV in PBEsol+SOC. The conductance per area, G, is averaged over the electrons' energies at 300 K, with the atoms at rest, and is summed over 100 inequivalent k-points in r²SCAN, on a fixed mesh of 14×14. With G₁ and G₂ the perfect crystals' ballistic conductances, the specific resistance is 1/G − (1/G₁ + 1/G₂)/2, a formula that takes the arriving electrons' directions to be randomised. 1 fΩ m² is 10⁻¹⁵ Ω m².", "adhesion": "The work of separation is the least that was found for a cut at the join, with the foreign atoms free to take any place on either face, so a fast crack may need more. The leads' atoms only relax after each such move, though that can rebuild a face. None comes from or goes to the bulk on parting, so the faces keep any vacancies of the join. The potentials relaxed 693 partings, and r²SCAN their best 6. Those came from two independent searches, whose works agreed within 0.01 J/m². They tried other places for the foreign atoms only in cuts that ran among them or within about a plane of the nearest, though then from any depth, and only relaxed the other cuts. Each half keeps the stack's plane lattice, and was shaken and relaxed by r²SCAN, with no other search for reconstructions. The energies are single points with 28 k-points and 0.15 eV of smearing, extrapolated to none, each with a search for lower electronic states, which tries other magnetic orders in r²SCAN only. PBEsol and RPBE use r²SCAN's structures, scaled evenly to their own mean volume of the two leads."}, "checks_and_errors": {"resistance": "This method missed its lab check. On sharp joins of 27 pairs of elemental metals, the main method differed from the resistances measured in cold, mostly sputtered multilayers by a factor of 1.8 on average, with 16 too high, and several off by over threefold. A magnet counted by a quarter of the sum of its two spins' resistances. Without the 4 pairs that mix most in those samples the mean factor was 1.6. Where two pairs' measurements differ by over 75%, it ordered them rightly 83% of the time. Through a layer of h-BN it was many orders of magnitude under the one measurement, whose transferred sheet may not have been in clean contact. We found no usable measurement for a conducting liner, a residue or a compound's join. As a second code, SIESTA with TBtrans repeated 88 of our smaller junctions in PBEsol, on the same structures and by the same formula. Of those, 53 had a liner or residue, and 81 were drawn at random. It gave no result on 2 more. It hadn't finished 2 more. Our DFT code's whole resistance differed from SIESTA's by a median 1.9%, and by at most 17%.", "adhesion": "Works of adhesion missed our lab check, on 12 similar pairs, nearly all with Cu. Clean cells at 0 K differed from the measurements, most of which were made hot, by 99% of their size on average (10 too high).", "our_tests_of_these_stacks": "In 12 stacks, longer leads with refined k-points moved the resistance by under 4%, but by 9% through graphene. In eight, denser k-points moved the work by under 1%. The structure is far less sure. Nearly tied forms have differed twofold in resistance. In ten such joins a repeat of 1.6 to 2 times the area, with nearly the same amount, changed the resistance by a median 11% and by up to 33%. It changed the work by a median 11% and by up to 43%, except that the weakest join's doubled. Those changes include any misses of the searches. In 12 drawn at random, a search of twice the effort from another seed ended over 0.01 J/m² lower twice and higher twice, by up to 0.09 J/m² (about 4% of a typical work). ", "limits": "A join with foreign atoms is in the lowest form that was found with the conductors' faces free to rearrange, and not as a process would leave it. Leads of one conductor are aligned or twinned, so their clean join has no ordinary grain boundary and little or no resistance, whereas two conductors' has its own. The repeat is too small for wide islands. Semilocal functionals can make an oxide or a halide conduct too well."}, "layers_in_r²SCAN": {"lower Ir": {"crystal": "fcc", "surface_cells": 9, "principal_strains_in_the_plane_percent": [0.0, 0.0], "strain_along_the_normal_percent": 0.0}, "O": {"atoms": {"O": 2}, "atoms_per_nm2": 3.5, "range_of_their_heights_A": 0.0}, "upper Ir": {"crystal": "fcc", "surface_cells": 9, "principal_strains_in_the_plane_percent": [0.0, 0.0], "strain_along_the_normal_percent": 0.0, "least_angle_between_its_closest_rows_and_those_of_the_crystal_below_deg": 0, "orientation": "the lower lead's"}, "the_conductor's_atoms_at_the_join_beyond_two_perfect_faces": -1}, "resistance": {"by_method": {"r²SCAN": {"specific_resistance_fOhm_m2": 0.274, "conductance_per_fOhm_m2": 1.247, "perfect_crystal's_ballistic_conductance_per_fOhm_m2": 1.9, "percent_of_channels_reflected": 34.2, "change_in_the_resistance_on_every_other_k_point_percent": 1.5}, "PBEsol": {"specific_resistance_fOhm_m2": 0.266, "conductance_per_fOhm_m2": 1.26, "perfect_crystal's_ballistic_conductance_per_fOhm_m2": 1.9, "percent_of_channels_reflected": 33.5, "change_in_the_resistance_on_every_other_k_point_percent": 1.8}, "LAK": {"specific_resistance_fOhm_m2": 0.287, "conductance_per_fOhm_m2": 1.213, "perfect_crystal's_ballistic_conductance_per_fOhm_m2": 1.86, "percent_of_channels_reflected": 34.8, "change_in_the_resistance_on_every_other_k_point_percent": 1.4}, "PBEsol+SOC": {"specific_resistance_fOhm_m2": 0.298, "conductance_per_fOhm_m2": 1.175, "perfect_crystal's_ballistic_conductance_per_fOhm_m2": 1.81, "percent_of_channels_reflected": 35.1, "change_in_the_resistance_on_every_other_k_point_percent": 1.0}}, "range_across_methods_as_percent_of_their_mean": 11.5, "what_it_adds_to_a_via_of_10_by_10_nm_in_r²SCAN_ohm": 2.74}, "adhesion": {"the weakest cut": {"work_of_separation_J_m2": {"r²SCAN": 3.8, "PBEsol": 3.99, "RPBE": 2.85}, "O_atoms_on_each_half": {"lower": 0, "upper": 2}, "outer_layers_of_each_relaxed_half_ending_at_its_face": {"lower": "9 Ir / 9 Ir", "upper": "9 Ir / 8 Ir / 2 O"}, "work_functions_of_the_parted_faces_in_r²SCAN_eV": {"lower half": 5.54, "upper half": 5.72}}}, "other_low_forms": [{"r²SCAN_energy_over_the_given_form_J_m2": 0.028, "r²SCAN_specific_resistance_fOhm_m2": 0.264}, {"upper_lead's_orientation": "turned by 180° about the normal from the given form's", "r²SCAN_energy_over_the_given_form_J_m2": 0.123, "r²SCAN_specific_resistance_fOhm_m2": 0.366}], "with_copper_for_comparison": {"Cu(111) | about 3 O atoms per nm² | Cu(111)": {"specific_resistance_fOhm_m2": {"r²SCAN": 0.345, "PBEsol": 0.337, "LAK": 0.352}, "work_of_separation_J_m2": {"r²SCAN": 2.54, "PBEsol": 2.65, "RPBE": 1.66}}}, "bonds_and_charges_in_r²SCAN": {"O": {"its_atoms": {"O": {"atoms": 2, "mean_bader_charge_e": -0.84}}, "their_neighbours": {"O-O": {"shortest_A": 2.23}, "O-Ir": {"shortest_A": 1.94, "within_2.48_A": {"for_each_atom": 3.0, "mean_A": 1.95}}}, "the_leads'_atoms_that_it_touches_beyond_that_range": {"Ir": {"atoms": 6, "mean_bader_charge_e": 0.29}}}, "the leads' deeper relaxed planes": {"lower Ir": {"Ir": {"atoms": 18, "mean_bader_charge_e": 0.0}}, "upper Ir": {"Ir": {"atoms": 18, "mean_bader_charge_e": 0.0}}}, "net_bader_charge_e_per_nm2": {"O": -2.9}}, "notes": ["From the bottom up, the repeat's layers of atoms around the O are 9 Ir / 8 Ir + 2 O / 9 Ir / 9 Ir, with 2.3, 2.2 and 2.2 Å between their mean heights. The plane there that the fewest bonds between the leads' atoms cross has 77% as many as in the lower crystal, counting a bond as fading from 2.8 to 3.13 Å."], "structure": {"about": "The relaxed slab. Its first 18 atoms and its next 18 are perfect crystal, which the lower and the upper lead continue.", "cell_A": [[8.1564, 0.0, 0.0], [-4.0782, 7.0637, 0.0], [0.0, 0.0, 34.0]], "atoms_A": [["Ir", 2.719, 3.139, 8.72], ["Ir", 1.359, 5.494, 8.72], ["Ir", 4.078, 0.785, 8.72], ["Ir", 5.438, 3.139, 8.72], ["Ir", 4.078, 5.494, 8.72], ["Ir", 6.797, 0.785, 8.72], ["Ir", 0.0, 3.139, 8.72], ["Ir", -1.359, 5.494, 8.72], ["Ir", 1.359, 0.785, 8.72], ["Ir", 1.359, 3.924, 6.5], ["Ir", 0.0, 6.279, 6.5], ["Ir", 2.719, 1.57, 6.5], ["Ir", 4.078, 3.924, 6.5], ["Ir", 2.719, 6.279, 6.5], ["Ir", 5.438, 1.57, 6.5], ["Ir", -1.359, 3.924, 6.5], ["Ir", -2.719, 6.279, 6.5], ["Ir", 0.0, 1.57, 6.5], ["Ir", 2.714, 0.041, 24.338], ["Ir", 1.354, 2.395, 24.338], ["Ir", -0.005, 4.75, 24.338], ["Ir", 5.432, 0.041, 24.338], ["Ir", 4.073, 2.395, 24.338], ["Ir", 2.714, 4.75, 24.338], ["Ir", -0.005, 0.041, 24.338], ["Ir", -1.365, 2.395, 24.338], ["Ir", -2.724, 4.75, 24.338], ["Ir", -0.005, 6.32, 26.558], ["Ir", 2.714, 1.61, 26.558], ["Ir", 1.354, 3.965, 26.558], ["Ir", 2.714, 6.32, 26.558], ["Ir", 5.432, 1.61, 26.558], ["Ir", 4.073, 3.965, 26.558], ["Ir", -2.724, 6.32, 26.558], ["Ir", -0.005, 1.61, 26.558], ["Ir", -1.365, 3.965, 26.558], ["Ir", 6.719, 0.907, 15.302], ["Ir", 5.435, 3.146, 15.399], ["Ir", 4.072, 5.341, 15.329], ["Ir", 0.044, 3.125, 15.4], ["Ir", -1.36, 5.339, 15.328], ["Ir", 4.151, 0.908, 15.301], ["Ir", 2.673, 3.122, 15.398], ["Ir", 1.357, 5.522, 15.408], ["Ir", 5.435, 1.578, 13.123], ["Ir", 4.07, 3.911, 13.143], ["Ir", 2.726, 6.285, 13.153], ["Ir", 0.027, 1.571, 13.146], ["Ir", -1.355, 3.91, 13.142], ["Ir", -2.72, 6.276, 13.125], ["Ir", 2.688, 1.57, 13.147], ["Ir", 1.359, 3.918, 13.172], ["Ir", -0.011, 6.282, 13.152], ["Ir", 4.073, 2.352, 10.911], ["Ir", 2.718, 4.708, 10.92], ["Ir", 5.436, 0.005, 10.916], ["Ir", -1.356, 2.352, 10.911], ["Ir", -2.72, 4.701, 10.912], ["Ir", -0.001, -0.002, 10.928], ["Ir", 1.359, 2.358, 10.92], ["Ir", -0.004, 4.706, 10.92], ["Ir", 2.716, 0.0, 10.927], ["Ir", -1.351, 2.39, 17.646], ["Ir", -2.723, 4.743, 17.654], ["Ir", 0.028, 0.062, 17.846], ["Ir", 1.356, 2.426, 17.676], ["Ir", 0.005, 4.757, 17.64], ["Ir", 2.686, 0.06, 17.847], ["Ir", 4.063, 2.389, 17.646], ["Ir", 2.709, 4.755, 17.64], ["Ir", 5.435, 0.037, 17.628], ["Ir", -0.006, 1.637, 19.919], ["Ir", -1.36, 3.966, 19.892], ["Ir", -2.722, 6.297, 19.938], ["Ir", 2.72, 1.637, 19.918], ["Ir", 1.356, 3.978, 19.915], ["Ir", 0.015, 6.321, 19.911], ["Ir", 5.435, 1.616, 19.878], ["Ir", 4.073, 3.967, 19.891], ["Ir", 2.699, 6.322, 19.91], ["Ir", 1.355, 0.826, 22.142], ["Ir", -0.008, 3.183, 22.139], ["Ir", -1.358, 5.534, 22.139], ["Ir", 4.079, 0.826, 22.137], ["Ir", 2.718, 3.183, 22.139], ["Ir", 1.355, 5.522, 22.144], ["Ir", 6.789, 0.826, 22.136], ["Ir", 5.433, 3.179, 22.131], ["Ir", 4.068, 5.532, 22.14], ["O", 2.473, 0.126, 15.894], ["O", 0.246, 0.129, 15.892]]}, "run_times": ["r²SCAN relaxation of a bulk crystal, in our DFT code (1 atoms): 6 s on 8 vCPUs (AMD EPYC).", "r²SCAN relaxation of the bulk crystals on their common plane lattice, in our DFT code (1 atoms): 10 s on 8 vCPUs (AMD EPYC).", "search for the stack's forms with the learned potentials PET-MAD-XS and PET-MAD, 4 runs (91 atoms): 1,069 to 1,687 s each on 16 vCPUs (AMD EPYC, Intel Xeon).", "r²SCAN relaxation of the stack, in our DFT code, 15 runs (89 to 92 atoms): 210 to 542 s each on 16 vCPUs (AMD EPYC).", "r²SCAN single point of a strained bulk crystal, in our DFT code (1 atoms): 11 s on 8 vCPUs (AMD EPYC).", "r²SCAN single point, in our DFT code, 4 runs (55 to 91 atoms): 37 to 66 s each on one H200.", "search for the weakest cut with the learned potentials PET-MAD-XS and PET-MAD, 2 runs (91 atoms): 98 to 106 s each on 16 vCPUs (AMD EPYC).", "r²SCAN relaxation of one of the parted halves, in our DFT code, 4 runs (36 to 37 atoms): 72 to 102 s each on 16 vCPUs (AMD EPYC).", "r²SCAN relaxation of one of the parted halves, in our DFT code, 7 runs (45 to 55 atoms): 9 to 13 s each on one H200.", "r²SCAN relaxation of one of the parted halves, in our DFT code (45 atoms): 11 s on one H100.", "r²SCAN single point, in our DFT code (36 atoms): 808 s on 16 vCPUs (AMD EPYC).", "PBEsol relaxation of a bulk crystal, in our DFT code (1 atoms): 5 s on 8 vCPUs (AMD EPYC).", "PBEsol single point, in our DFT code (36 atoms): 238 s on 16 vCPUs (AMD EPYC).", "RPBE relaxation of a bulk crystal, in our DFT code (1 atoms): 5 s on 8 vCPUs (AMD EPYC).", "RPBE single point, in our DFT code (36 atoms): 323 s on 16 vCPUs (AMD EPYC).", "PBEsol single point, in our DFT code, 2 runs (55 to 91 atoms): 19 to 27 s each on one H200.", "RPBE single point, in our DFT code, 2 runs (55 to 91 atoms): 23 to 32 s each on one H200.", "r²SCAN transmission in our DFT code, 3 runs (181 atoms): 97 to 106 s each on one H200.", "PBEsol transmission in our DFT code (181 atoms): 90 s on one H200.", "LAK transmission in our DFT code (181 atoms): 102 s on one H200.", "PBEsol+SOC transmission in our DFT code (181 atoms): 429 s on one H200."]}